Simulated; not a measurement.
{"formula": "Ba2ZnAl5", "space_group": "Cmcm", "property": "relaxed structure and formation energy", "method": {"name": "r²SCAN", "program": "dft", "known_error": "On alloys and other crystals with few anions or none in our tests, it missed measured formation enthalpies by 0.05 eV per atom and volumes by 1.5% on average. Its competing phases and elements may have used any of our builds. Put on one zero, their energies agreed within 0.13 meV per atom in nine of ten, but about one magnetic run in fifty ended in another state."}, "notes": ["A learned potential took the relaxation's first steps, and DFT finished it. No distortion of lower symmetry was looked for, except any that an order of spins or orbitals brings, so the crystal may be unstable against one.", "The hull is built from a list of measured and predicted phases of these elements, in the same method. Most of those were relaxed by a learned potential and then loosely by DFT, which in a few left the potential's cell as it was.", "The states at the Fermi level are averaged over about 0.1 eV.", "A label such as Ba1 counts that element's sites, in the structure's order.", "The formation energy is relative to bcc Ba, hcp Zn and fcc Al.", "Our list of phases has no other structure of this formula, so none was compared."], "caution": "Some of these results are doubtful; see the notes after them.", "values": {"formation_energy_eV_per_atom": -0.204, "energy_above_hull_meV_per_atom": 88, "cohesive_energy_eV_per_atom": 3.14, "band_gap_eV": 0.0, "states_at_fermi_level_per_eV_per_atom": 0.44, "unenhanced_sommerfeld_coefficient_mJ_per_K2_per_mol_of_atoms": 1.04, "density_g_per_cm3": 3.93, "volume_Å3_per_atom": 25.06, "magnetic_order": "ferromagnetic", "kind_of_order_is_decided_in_this_method": false, "net_moment_μB_per_formula_unit": 0.43, "dimensions_of_bonding": 3, "is_polar": false, "nearest_neighbours_Å": {"Zn–Al": 2.69, "Al–Al": 2.72, "Ba–Al": 3.37}, "neighbours": {"Ba1": "10 Al (2 at 3.49, 4 at 3.55 and 4 at 3.78 Å) and 4 Zn at 3.52 Å", "Ba2": "13 Al at 3.37 to 3.70 Å and 2 Zn at 3.44 Å", "Zn": "3 Al (1 at 2.69 and 2 at 2.78 Å) and 6 Ba (2 at 3.44 and 4 at 3.52 Å)", "Al1": "1 Zn at 2.69 Å, 6 Al (2 at 2.73 and 4 at 3.18 Å) and 5 Ba (1 at 3.61 and 4 at 3.78 Å)", "Al2": "6 Al at 2.72 to 3.18 Å and 4 Ba (2 at 3.38, 1 at 3.45 and 1 at 3.49 Å)", "Al3": "4 Al (1 at 2.73, 2 at 2.74 and 1 at 2.97 Å), 1 Zn at 2.78 Å and 5 Ba (2 at 3.37, 2 at 3.55 and 1 at 3.70 Å)"}, "lowest_mixture_of_other_formulas": [{"formula": "BaZnAl3", "space_group": "I4mm", "share_of_atoms": 0.625, "formation_energy_eV_per_atom": -0.29, "structure_is_by_analogy": true}, {"formula": "Ba21Al40", "space_group": "P31m", "share_of_atoms": 0.347, "formation_energy_eV_per_atom": -0.298, "structure_is_from": "the Materials Project"}, {"formula": "BaAl4", "space_group": "I4/mmm", "share_of_atoms": 0.028, "formation_energy_eV_per_atom": -0.28, "structure_is_from": "the Materials Project"}], "energy_above_that_mixture_meV_per_atom": 88}, "structure": {"cell": {"a": 4.74, "b": 17.611, "c": 9.608}, "sites": [["Ba", "4a", 0, 0, 0], ["Ba", "4c", 0, 0.1984, 0.25], ["Zn", "4c", 0, 0.5564, 0.25], ["Al", "4c", 0, 0.4035, 0.25], ["Al", "8f", 0, 0.1891, 0.6086], ["Al", "8f", 0, 0.3501, 0.5164]], "relaxed_in": "r²SCAN", "before_relaxation": {"source": "a calculated one from the Alexandria database", "space_group": "Cmcm", "cell": {"a": 4.743, "b": 17.718, "c": 9.65}, "sites": [["Ba", "4a", 0, 0, 0], ["Ba", "4c", 0, 0.1996, 0.25], ["Zn", "4c", 0, 0.557, 0.25], ["Al", "4c", 0, 0.4038, 0.25], ["Al", "8f", 0, 0.1879, 0.6087], ["Al", "8f", 0, 0.3495, 0.5166]]}}, "notes_on_the_results": {"notes": ["The magnetic order is undecided, since no order with opposed spins was tried. DFT often gives a metal weak moments that the real one lacks, so this one's may not be real."]}, "run_times": {"relaxation_and_ground_state": ["The learned potential PET-MAD, first guess at the structure, which DFT may not use (16 atoms): 18 s on 4 vCPUs (AMD EPYC).", "r²SCAN single point, 2 runs (16 atoms): 12 s (24 k-points, spin-polarised) and 12 s (80 k-points, light settings) on 4 vCPUs (AMD EPYC).", "r²SCAN single point, 3 runs (16 atoms, spin-polarised): from 7 s (80 k-points, light settings) to 27 s (270 k-points) on 16 vCPUs (AMD EPYC), summing to 43 s.", "r²SCAN relaxation (16 atoms, 120 k-points, spin-polarised, 4 steps): 20 s on 16 vCPUs (AMD EPYC).", "r²SCAN single point with band energies (16 atoms, 270 k-points, bands at 118 k-points, spin-polarised): 34 s on 16 vCPUs (AMD EPYC).", "Together these used 29 vCPU-minutes."]}}